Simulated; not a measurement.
{"material": "amorphous C₆₅H₂₁Si₁₄ at 1.864 g/cm³", "nominal_atomic_percent": {"C": 65.0, "H": 21.0, "Si": 14.0}, "how_its_cells_were_made": "Learned potentials (NEPs) cooled 6 melts of about 114 atoms (starting temperature 4000 K) at 8.8 to 140 K/ps, at the stated density. Of several coolings of each, the amorphous one of lowest energy was annealed by the learned potential PET-MAD. The amorphous ones were 5 from NEP89. VASP, in r²SCAN+rVV10 without spin, then relaxed each glass's atoms at 0 K. Springs hindered gas molecules from forming while it was hot. The density is an input. So fast a quench leaves far more dangling bonds than a real film has, and the composition may really crystallise or unmix.", "remarks": ["Some of these results are doubtful; see the notes after them."], "cell": "Number 1 of 5. One cell's values scatter about the glass's.", "atoms_in_the_cell": {"C": 75, "H": 24, "Si": 16}, "structure": {"method": "A learned potential's quench, last relaxed in r²SCAN+rVV10 by our DFT code.", "cubic_cell_side_angstrom": 10.698, "positions_angstrom": {"C": [[7.76, 4.72, 7.04], [5.5, 7.13, 1.58], [7.08, 4.73, 0.69], [3.64, 3.54, 9.19], [1.41, 5.66, 3.26], [1.15, 1.78, 3.19], [9.47, 4.55, 0.68], [1.63, 9.82, 3.98], [3.42, 2.8, 6.51], [0.23, 9.2, 10.33], [9.75, 2.41, 4.3], [3.43, 10.28, 2.27], [10.66, 4.4, 7.25], [9.99, 5.54, 7.81], [3.15, 2.24, 8.89], [4.29, 10.25, 6.26], [8.67, 5.79, 7.53], [10.49, 2.05, 3.16], [7.15, 6.83, 6.23], [1.23, 2.68, 5.42], [3.74, 5.13, 3.43], [9.06, 10.09, 2.29], [2.79, 6.76, 5.03], [5.25, 9.09, 3.12], [7.43, 9.01, 5.3], [1.91, 2.04, 4.35], [4.55, 0.41, 10.55], [10.53, 2.81, 5.44], [0.66, 8.51, 7.95], [2.69, 0.54, 1.5], [7.71, 10.69, 2.52], [5.1, 4.51, 3.08], [9.91, 3.5, 6.48], [2.49, 1.44, 9.91], [5.29, 10.23, 0.66], [3.39, 1.68, 7.59], [8.34, 2.34, 4.37], [7.79, 3.48, 8.0], [9.03, 8.88, 8.81], [2.56, 5.06, 2.65], [0.04, 4.78, 1.41], [8.04, 9.38, 6.52], [6.98, 7.69, 5.16], [3.21, 0.81, 0.17], [8.09, 7.09, 7.24], [0.62, 9.53, 3.12], [3.92, 9.07, 5.63], [2.46, 4.5, 1.35], [8.42, 8.45, 7.5], [1.99, 3.29, 6.46], [4.72, 9.88, 1.96], [6.57, 5.44, 6.32], [8.31, 4.99, 1.27], [7.04, 4.13, 10.15], [8.18, 3.79, 9.43], [8.26, 9.22, 9.93], [9.4, 3.93, 10.1], [6.54, 7.02, 3.88], [5.36, 5.53, 7.31], [2.86, 7.98, 6.0], [3.86, 5.93, 4.59], [0.16, 5.47, 2.62], [10.51, 8.86, 9.02], [3.84, 0.21, 7.54], [1.37, 4.23, 7.26], [3.01, 9.69, 3.51], [9.98, 9.95, 3.31], [8.48, 3.38, 6.65], [1.21, 4.35, 0.79], [4.09, 9.12, 4.14], [1.7, 1.38, 1.92], [5.75, 7.72, 2.79], [7.75, 2.48, 5.67], [1.56, 6.5, 4.4], [6.61, 1.85, 6.13]], "H": [[1.4, 1.46, 9.94], [7.46, 6.66, 3.42], [1.28, 9.28, 10.57], [10.3, 3.59, 9.61], [1.92, 8.5, 5.76], [8.01, 2.51, 1.63], [9.97, 1.92, 2.22], [5.75, 5.85, 8.29], [0.89, 9.1, 2.16], [8.35, 5.49, 2.23], [9.7, 10.29, 4.31], [9.99, 5.93, 3.09], [10.61, 6.32, 8.25], [7.09, 10.53, 1.64], [1.28, 1.99, 1.12], [1.16, 3.98, 10.47], [0.67, 7.03, 4.74], [0.18, 8.57, 6.97], [3.12, 10.28, 8.12], [8.27, 10.43, 6.7], [1.42, 10.25, 4.96], [4.66, 6.3, 7.01], [6.07, 3.95, 9.71], [1.95, 4.85, 7.94]], "Si": [[9.47, 9.56, 0.57], [6.69, 10.05, 3.94], [6.29, 2.36, 7.84], [7.41, 1.87, 2.82], [5.32, 0.43, 8.85], [5.51, 5.28, 1.41], [5.07, 2.64, 2.82], [6.43, 9.4, 9.98], [5.45, 0.72, 5.25], [2.97, 6.95, 9.94], [3.71, 4.68, 10.67], [3.7, 2.15, 4.69], [4.57, 3.86, 7.62], [5.67, 5.51, 4.58], [4.94, 7.75, 10.64], [2.35, 7.87, 7.9]]}}, "density": {"method": "It's an input.", "g_per_cm3": 1.86}, "pressure": {"method": "The static pressure at that density, in r²SCAN+rVV10 by our DFT code.", "known_error": "It was within 1.5 GPa of VASP's in 19 films. It depends on the quench, and isn't a prediction of a deposited film's stress.", "gpa": -0.1}, "thermal_conductivity": {"method": "Calculated by the harmonic theory of Allen and Feldman, in r²SCAN+rVV10 without spin, by our plane-wave PAW DFT code. That relaxed the cell's atoms again at its volume, to 0.003 eV/Å, and found its force constants by perturbation theory, at 500 eV and the k-point (¼, ¼, ¼). They were interpolated to 4×4×4 wavevectors. The long-ranged forces of the Born charges are left out in this cell, where the filled and empty levels at that k-point, which may be a defect's, lie within 0.5 eV, and the levels there are smeared by 0.05 eV. A mode's diffusivity sums its couplings to the others by the heat flux, and we gave that sum's delta function a Gaussian's standard deviation of 2.2 meV, which is four spacings of the lower half of the modes. The modes have Bose–Einstein statistics, and the structure is frozen at every temperature. Anharmonicity, the long free paths of sound waves, any electrons' heat and a film's interfaces are left out.", "known_error": "It failed its check, and can read far too low. For 17 films of silicon nitride, silicon and carbon at room temperature, it gave a median 0.7 of the measured value, and 0.4 to 1.0 for eight in ten. It told them apart no better than one constant does. Hydrogenated silicon came out at a third of the measured value, and a bulk diamond-like carbon at under a tenth. Three carbon films read 0.8 to 1.5 at room temperature, and 0.4 to 0.9 at 100 K.", "at_300_k_w_per_m_k": 0.917, "along_x_y_and_z_at_300_k_w_per_m_k": [1.15, 0.587, 1.01], "by_temperature_w_per_m_k": {"100 K": 0.382, "150 K": 0.578, "200 K": 0.725, "250 K": 0.835, "300 K": 0.917, "400 K": 1.03, "500 K": 1.09, "600 K": 1.13}}, "notes_on_the_results": {"remarks": ["1 of the 6 melts ended with crystallites or stacked layers, and is left out."]}, "run_times": ["r²SCAN+rVV10 relaxation, perturbation theory and Allen–Feldman sums in our DFT code (115 atoms): 520 s on 16 vCPUs (AMD EPYC)."]}